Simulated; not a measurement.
{"formula": "Gd2Ni2In", "space_group": "Cmmm", "property": "surface energy and work function", "of": {"face": "(0 1 0)", "termination": "half a plane of In, with Gd at 1.96 Å beneath it as cut"}, "method": {"name": "r²SCAN on a slab", "program": "dft", "known_error": "In our r²SCAN tests on four faces of Fe and Ni, work functions were 0.25 to 1.0 eV too low, and Fe's mean surface energy matched measurement; other magnets' are untested."}, "notes": ["The slab was started in the crystal's magnetic order, and no other was tried at the face.", "The surface stress is rough: in our test on one face of a metal, it went from 0.8 to 1.9 N/m with the mesh and the thickness.", "The moments are sizes, for each element's outermost atoms, however deep those lie. Each is within a sphere whose radius is about 0.4 of its atom's shortest bond, so a change in that bond at the face changes the value by that alone.", "The cut leaves half of one plane on each side, and a face that ends in a whole plane can have very different values.", "The cut breaks 27.5 Gd–In (3.33 Å) and 6.9 Ni–In (2.84 Å) bonds per nm², for the two new faces together.", "The slab is bare and stoichiometric. A learned potential (PET-OMat, with Tb for Gd) chose its cut and starting positions, from which r²SCAN relaxed it. A reconstruction may have been missed, and no other thickness was tried.", "The remaining notes are on the crystal's structure and ground state.", "r²SCAN can choose the wrong magnetic order in a metal."], "caution": "The crystal's structure or ground state is in some doubt; see the notes after the results.", "structure": {"cell": {"a": 3.902, "b": 14.232, "c": 3.727}, "sites": [["Gd", "4i", 0, 0.1375, 0], ["Ni", "4j", 0, 0.3004, 0.5], ["In", "2c", 0.5, 0, 0.5]], "relaxed_in": "r²SCAN", "starting_structure": "a calculated one from the Materials Project", "slab": {"atoms": 40, "thickness_A": 14.2, "surface_cell": {"a": 3.9, "b": 14.91, "gamma": 90.0}}}, "values": {"surface_energy_J_per_m2": 1.18, "work_function_eV": 3.74, "tensile_surface_stress_averaged_over_directions_N_per_m": 0.6, "outer_atoms_move_out_from_slab_middle_A": {"In": -0.14}, "moment_within_spheres_of_topmost_atoms_μB": {"Gd": 7.09}, "their_moment_within_spheres_in_the_crystal_μB": {"Gd": 7.09}}, "ground_state": {"method": "r²SCAN", "program": "dft", "energy_above_hull_meV_per_atom": 0, "magnetic_order": "antiferromagnetic"}, "notes_on_the_results": {"notes": ["Another cut of this face gives 1.19 J/m², as the mean of its two sides.", "The remaining notes are on the crystal's structure and ground state.", "Learned potentials relaxed some other structures of this formula and put them higher, and DFT didn't calculate them, so one may still be lower."]}, "run_times": {"this_property": ["The learned potential PET-OMat, first guess at the structure, which DFT may not use (10 atoms): 10 s on 4 vCPUs (AMD EPYC).", "The learned potential PET-OMat, screening and relaxations of candidate slabs, 3 runs (at most 96 atoms): from 38 s (1 face) to 1.7 min (12 faces) on 16 vCPUs, summing to 3.2 min.", "r²SCAN relaxation in a fixed cell (20 atoms, 50 k-points, spin-polarised, cell with vacuum, 5 steps): 6.4 min on 4 vCPUs (Intel Xeon 6975P-C).", "r²SCAN relaxation in a fixed cell, 5 runs (spin-polarised, cell with vacuum, 5 steps): from 68 s (40 atoms, 30 k-points) to 11 min (60 atoms, 15 k-points) on 16 vCPUs, summing to 24 min.", "r²SCAN single point, 9 runs (spin-polarised): from 72 s (20 atoms, 112 k-points, cell with vacuum) to 11 min (60 atoms, 32 k-points, cell with vacuum) on 16 vCPUs, summing to 36 min.", "r²SCAN single point, 2 runs (spin-polarised): 9 s (40 atoms, 56 k-points, cell with vacuum) and 11 s (20 atoms, 560 k-points) on one H100 GPU.", "Together these used 17 vCPU-hours and 20 s of an H100.", "These runs were for 6 cuts of its faces together."]}}